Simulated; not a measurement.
{"formula": "LiMnPaO5", "space_group": "C2/c", "property": "relaxed structure and formation energy", "method": {"name": "r²SCAN+U (U = 1.7 eV on Mn)", "program": "dft", "known_error": "On oxides and halides with a U in our tests, it missed measured formation enthalpies by 0.03 eV per atom and volumes by 1% on average."}, "notes": ["A learned potential took the relaxation's first steps, and DFT finished it. No distortion of lower symmetry was looked for, except any that an order of spins or orbitals brings, so the crystal may be unstable against one.", "The values with spin–orbit coupling rest on a further run, with no atom moved and the spins started along c. All the others leave it out. With Pa to Cm we haven't tested the coupling's effect on the formation energy against measurement, and it can differ much between functionals and between programs.", "The hull is built from a list of measured and predicted phases of these elements, in the same method. Most of those were relaxed by a learned potential and then loosely by DFT, which in a few left the potential's cell as it was.", "The energies of the metals with a U, and of O₂, F₂ and Cl₂, each have a shift that is fitted to measured formation enthalpies.", "A label such as O1 counts that element's sites, in the structure's order.", "The formation energy is relative to bcc Li, Mn's fitted energy, tetragonal Pa and O₂'s fitted energy.", "Our list of phases has no other structure of this formula, so none was compared.", "Few compounds of Pa have been made, so a missing competing phase is likelier than usual.", "Protactinium has no stable isotope, so this crystal is radioactive.", "In our tests on oxides, the gap in r²SCAN with a U missed measured ones by 0.5 eV on average, and was about as often too wide as too narrow.", "r²SCAN+U can choose the wrong magnetic order, or give one to a crystal that really has none."], "values": {"formation_energy_eV_per_atom": -2.781, "energy_above_hull_meV_per_atom": 137, "band_gap_eV": 2.03, "gap_is_direct": false, "least_direct_gap_eV": 2.05, "density_g_per_cm3": 7.32, "volume_Å3_per_atom": 10.58, "magnetic_order": "ferromagnetic", "kind_of_order_is_decided_in_this_method": true, "net_moment_μB_per_formula_unit": 3.0, "formation_energy_with_spin_orbit_eV_per_atom": -2.792, "band_gap_with_spin_orbit_eV": 2.01, "dimensions_of_bonding": 3, "is_polar": false, "nearest_neighbours_Å": {"Li–O": 1.78, "Mn–O": 1.88, "Pa–O": 2.13}, "neighbours": {"Li": "4 O (2 at 1.78 and 2 at 1.86 Å) [LiO₄ tetrahedron, angles 100 to 121°]", "Mn": "6 O (4 at 1.88 and 2 at 1.93 Å) [MnO₆ octahedron, angles 82 to 98°]", "Pa": "9 O (5 at 2.13 to 2.28 and 4 at 2.69 to 2.77 Å)", "O1": "2 Mn at 1.88 Å (126° apart) and 1 Pa at 2.28 Å", "O2": "1 Li at 1.78 Å, 1 Mn at 1.88 Å and 2 Pa at 2.13 and 2.77 Å", "O3": "1 Li at 1.86 Å, 1 Mn at 1.93 Å and 2 Pa at 2.26 and 2.69 Å"}, "shortest_distances_of_other_pairs_Å": {"Li–Pa": 2.94, "Mn–Pa": 3.21, "Li–Mn": 3.23, "Mn–Mn": 3.35, "Li–Li": 3.86}, "lowest_mixture_of_other_formulas": [{"formula": "LiPa3O8", "space_group": "Pm-3m", "share_of_atoms": 0.5, "formation_energy_eV_per_atom": -3.796, "structure_is_from": "Alexandria"}, {"formula": "Li4Mn5O12", "space_group": "C2/c", "share_of_atoms": 0.438, "formation_energy_eV_per_atom": -2.07, "structure_is_from": "the Materials Project"}, {"formula": "MnO2", "space_group": "P4_2/mnm", "share_of_atoms": 0.062, "formation_energy_eV_per_atom": -1.836, "structure_is_from": "the Materials Project"}], "energy_above_that_mixture_meV_per_atom": 137}, "structure": {"cell": {"a": 6.072, "b": 8.83, "c": 6.694, "beta": 109.44}, "sites": [["Li", "4e", 0, 0.3124, 0.25], ["Mn", "4a", 0, 0, 0], ["Pa", "4e", 0, 0.6455, 0.25], ["O", "4e", 0, 0.904, 0.25], ["O", "8f", 0.1331, 0.1854, 0.1186], ["O", "8f", 0.1788, 0.4473, 0.4533]], "relaxed_in": "r²SCAN+U (U = 1.7 eV on Mn)", "before_relaxation": {"source": "a calculated one from the Alexandria database", "space_group": "C2/c", "cell": {"a": 6.163, "b": 8.957, "c": 6.796, "beta": 109.91}, "sites": [["Li", "4e", 0, 0.3122, 0.25], ["Mn", "4a", 0, 0, 0], ["Pa", "4e", 0, 0.6442, 0.25], ["O", "4e", 0, 0.9009, 0.25], ["O", "8f", 0.1362, 0.185, 0.121], ["O", "8f", 0.1763, 0.4496, 0.4523]]}}, "notes_on_the_results": {"notes": ["Through its 4 O, Li shares edges with 3 Pa, and corners with 4 Mn and 2 Pa. Through its 6 O, Mn shares edges with 4 Pa, and corners with 4 Li, 2 Mn (Mn–O–Mn 126°) and 2 Pa. Through its 9 O, Pa shares edges with 3 Li, 4 Mn and 4 Pa, and corners with 2 Li and 2 Mn.", "Occupations of the d shells' natural orbitals, out of 1 for each spin, with U = 1.7 eV on Mn: Mn, majority 0.99 × 3, 0.50, 0.48 and minority 0.33, 0.32, 0.13, 0.12, 0.11.", "The band gap is indirect, from the zone-boundary point k = (0, 1, 0) to Γ. Both edges of the gap belong to the majority spin. The least direct gap within one spin lies at the zone-boundary point k = (0, 1, 0). Here k is in the reciprocal axes of the conventional cell."]}, "run_times": {"relaxation_and_ground_state": ["The learned potential PET-OMat, first guess at the structure, which DFT may not use (16 atoms): 8 s on 4 vCPUs (AMD EPYC).", "r²SCAN+U single point, 9 runs: from 12 s (16 atoms, 42 k-points, spin-polarised, light settings) to 30 s (32 atoms, 21 k-points, spin-polarised, light settings) on 4 vCPUs, summing to 3.2 min.", "r²SCAN+U single point, 12 runs (spin-polarised): from 6 s (32 atoms, 24 k-points, light settings) to 2.2 min (64 atoms, 72 k-points) on 16 vCPUs, summing to 8.4 min.", "r²SCAN+U relaxation, 2 runs (spin-polarised): 56 s (16 atoms, 63 k-points, 9 steps) and 3.8 min (32 atoms, 144 k-points, 7 steps) on 16 vCPUs.", "r²SCAN+U single point with band energies, 2 runs (16 atoms, 288 k-points, spin-polarised): 32 s (bands at 115 k-points) and 43 s (bands at 10 k-points) on 16 vCPUs (Intel Xeon).", "r²SCAN+U single point with band energies (16 atoms, 45 k-points, bands at 18 k-points, spin-polarised): 35 s on 4 vCPUs (Intel Xeon).", "r²SCAN+U+SOC single point with band energies (16 atoms, 45 k-points, bands at 18 k-points): 96 s on 16 vCPUs (Intel Xeon).", "Together these used 4.5 vCPU-hours."]}}